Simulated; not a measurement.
{"formula": "Tl2PbThS4", "space_group": "P2/m", "property": "spin–orbit splittings at the band edges", "method": {"name": "r²SCAN with spin–orbit coupling", "program": "dft", "known_error": "In our tests on 11 semiconductors with no atom heavier than tellurium, r²SCAN's split-off energies were typically 5% under the measured ones (in Carrier and Wei, arXiv:cond-mat/0403409), while its gaps are usually too narrow, and its spin splittings have had only one test against measurement (Sakano et al., arXiv:1205.3005)."}, "notes": ["The bands, and so the gap, were made self-consistent with spin–orbit coupling, with no atom moved.", "The crystal has an inversion, which with time reversal keeps every level twofold, so no band's spins are split.", "Coordinates of k are in the reciprocal axes of the conventional cell.", "The remaining notes are on the crystal's structure and ground state.", "Without spin–orbit coupling, the gap in r²SCAN+rVV10 of a compound of Pb, Bi or Po can be far wider than the real one, as it is in PbTe and Bi₂Te₃.", "With spin–orbit coupling a gap in r²SCAN+rVV10 is usually too narrow, so it needn't be nearer the real one than the gap without."], "structure": {"cell": {"a": 7.293, "b": 4.206, "c": 7.727, "beta": 107.97}, "sites": [["Tl", "1a", 0, 0, 0], ["Tl", "1e", 0.5, 0.5, 0], ["Pb", "1f", 0, 0.5, 0.5], ["Th", "1g", 0.5, 0, 0.5], ["S", "2m", 0.2576, 0, 0.7117], ["S", "2n", 0.2795, 0.5, 0.2926]], "relaxed_in": "r²SCAN+rVV10", "starting_structure": "a calculated one from the Alexandria database"}, "values": {"r²SCAN_gap_without_the_coupling_eV": 1.53, "r²SCAN_gap_with_the_coupling_eV": 1.18, "valence_top_at": "zone-boundary point k = (0.5, 0, −0.5)", "conduction_bottom_at": "zone-boundary point k = (0.5, 0.5, −0.5)", "valence_spin_splitting_meV": 0, "valence_spin_splitting_coefficient_α_eV_Å": 0, "conduction_spin_splitting_meV": 0, "conduction_spin_splitting_coefficient_α_eV_Å": 0}, "ground_state": {"method": "r²SCAN+rVV10", "program": "dft", "energy_above_hull_meV_per_atom": 24, "magnetic_order": "none"}, "notes_on_the_results": {"notes": ["Without the coupling, neither edge is a threefold level that lies clear of the other bands, so no split-off energy is given."]}, "run_times": {"this_property": ["r²SCAN single point, 2 runs (8 atoms): 11 s (48 k-points) and 21 s (168 k-points) on 4 vCPUs (Intel Xeon).", "r²SCAN single point with band energies, 3 runs (8 atoms, 48 k-points): from 8 s (bands at 10 k-points) to 18 s (bands at 109 k-points) on 4 vCPUs (Intel Xeon), summing to 43 s.", "r²SCAN+SOC single point with band energies (8 atoms, 48 k-points, with a search for the band edges over many further k-points): 17 s on 16 vCPUs (Intel Xeon).", "Together these used 9.5 vCPU-minutes."]}}